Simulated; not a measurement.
{"formula": "Sc2RuPtGa4", "space_group": "Amm2", "property": "electric field gradients and quadrupole couplings", "method": {"name": "r²SCAN", "program": "dft", "known_error": "These runs use's own PAW data, which differ from the ground state's."}, "notes": ["The gradients are for atoms at rest. Vzz is the tensor's principal value of largest size. A coupling is the size of eQVzz/h, for the isotope's tabulated quadrupole moment Q (Stone, IAEA, INDC(NDS)-0833, 2021). A site's number counts its element's sites in the structure's order.", "Spin–orbit coupling is left out, which can move the gradients at and beside Pt. In our tests it moved some heavy elements' by next to nothing, and Bi's in Bi₂Se₃ by over half.", "We haven't compared a gradient at Pt with measurement, so the known error doesn't cover it."], "caution": "Some of these results are doubtful; see the notes after them.", "values": {"sites": {"Sc1": {"Vzz_1e21_V_per_m2": -4.49, "asymmetry": 0.76, "isotope": "45Sc", "quadrupole_coupling_size_MHz": 23.9, "highest_NQR_line_MHz": 4.8}, "Sc2": {"Vzz_1e21_V_per_m2": -2.46, "asymmetry": 0.56, "isotope": "45Sc", "quadrupole_coupling_size_MHz": 13.1, "highest_NQR_line_MHz": 2.71}, "Ru": {"Vzz_1e21_V_per_m2": 1.7, "asymmetry": 0.49, "isotope": "101Ru", "quadrupole_coupling_size_MHz": 19.0, "highest_NQR_line_MHz": 5.45}, "Pt": {"Vzz_1e21_V_per_m2": 19.4, "asymmetry": 0.12, "Vzz_axis": "along a"}, "Ga1": {"Vzz_1e21_V_per_m2": 5.93, "asymmetry": 0.67, "isotope": "69Ga", "quadrupole_coupling_size_MHz": 24.5, "highest_NQR_line_MHz": 13.2}, "Ga2": {"Vzz_1e21_V_per_m2": 3.65, "asymmetry": 0.94, "isotope": "69Ga", "quadrupole_coupling_size_MHz": 15.1, "highest_NQR_line_MHz": 8.57}}}, "structure": {"cell": {"a": 6.566, "b": 4.221, "c": 9.69}, "sites": [["Sc", "2a", 0, 0, 0], ["Sc", "2b", 0.5, 0, 0.1635], ["Ru", "2a", 0, 0, 0.2805], ["Pt", "2b", 0.5, 0, 0.8761], ["Ga", "4c", 0.1976, 0, 0.7091], ["Ga", "4c", 0.2981, 0, 0.4459]], "relaxed_in": "r²SCAN", "starting_structure": "a calculated one from the Open Quantum Materials Database"}, "ground_state": {"method": "r²SCAN", "program": "dft", "energy_above_hull_meV_per_atom": 60, "magnetic_order": "none"}, "notes_on_the_results": {"notes": ["By Löwdin's projections in the DFT code, Pt's d orbitals hold 8.97 electrons, and dxy + dx²−y² − (dxz + dyz)/2 − dz² is −0.01, with z along the axis of Vzz. These counts move charge from anions to cations, so they compare only between sites with like neighbours, and to about 0.03 electron. A positive imbalance makes Vzz more positive, but uneven p orbitals, which aren't counted, often outweigh it.", "The gradient at Pt is what is left of large parts that cancel.", "At Sc1, Sc2, Ru, Ga1 and Ga2, a coarser mesh of k-points may change the gradient by up to a quarter, or by 0.04 × 10²¹ V/m² where it is small.", "Where the asymmetry is near 1, Vzz's sign and axis say little."]}, "run_times": {"this_property": ["r²SCAN single point with electric field gradients (8 atoms, 3,240 k-points): 2.9 min on 4 vCPUs (Intel Xeon).", "r²SCAN single point with electric field gradients on a coarser k-mesh as a check (8 atoms, 1,350 k-points): 2.0 min on 4 vCPUs (Intel Xeon).", "r²SCAN single point (8 atoms, 750 k-points): 55 s on 4 vCPUs (AMD EPYC).", "Together these used 24 vCPU-minutes."]}}